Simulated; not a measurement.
{"formula": "PrBr3", "space_group": "P6_3/m", "property": "Seebeck coefficient against doping and temperature", "of": {"carriers": "electrons"}, "method": {"name": "Boltzmann equation at a constant relaxation time, on r²SCAN's bands with spin–orbit coupling and without rVV10", "program": "VASP 6.6.1 and BoltzTraP2 26.3.1", "known_error": "In our only tests with gaps over 1 eV in r²SCAN, on three oxides and TiCoSb, whose gaps reach 2.2 eV, it fell short of all 14 measured coefficients, typically by a third."}, "notes": ["The bands are VASP's, with its own PAW files, since our DFT code can't give spin–orbit coupling with the PAW files that we made to hold 4f in the core. So their gap without the coupling can differ from the ground state's.", "BoltzTraP2 interpolated the bands from 40 k-points that symmetry leaves distinct, and misses further points near the edges by about 3 meV.", "Each mass is that of one parabolic band with as many electrons and the same conductivity or Seebeck coefficient.", "The values without an axis are for grains of all orientations side by side.", "While one sign of carrier conducts, the coefficient depends on how the relaxation time changes with energy, and not on its length. The second set of values has scattering in proportion to the density of states, which in doped crystals missed measurements by more, nearly always falling short, and sometimes had the wrong sign.", "Doping only moves the Fermi level in the static crystal's bands, which is crude at 10²¹ per cm³. Phonon drag and polarons are left out, and whether the crystal can be so doped or so heated isn't calculated.", "The remaining notes are on the crystal's structure and ground state.", "Pr is calculated as trivalent, with its 4f electrons held in the core, so their moment and levels are left out. Its PAW file is pslibrary's, regenerated with an added f projector that was set by agreement with VASP.", "The gap in r²SCAN+rVV10 is usually too narrow, but the 4f levels that are left out, above all Pr's and Tb's, can really lie inside a wide gap, and make the real one narrower still."], "caution": "The crystal's structure or ground state is in some doubt; see the notes after the results.", "structure": {"cell": {"a": 7.938, "c": 4.435}, "sites": [["Pr", "2c", "1/3", "2/3", 0.25], ["Br", "6h", 0.3842, 0.0859, 0.25]], "relaxed_in": "r²SCAN+rVV10", "starting_structure": "a measured one from the Crystallography Open Database"}, "values": {"net_doping_per_cm3": [1e+18, 1e+19, 1e+20, 1e+21], "seebeck_coefficient_microvolt_per_K": {"300 K": [-523, -327, -153, -84], "600 K": [-662, -464, -278, -141], "900 K": [-747, -549, -355, -186]}, "seebeck_coefficient_with_scattering_by_density_of_states_microvolt_per_K": {"300 K": [-455, -260, -85, 7], "600 K": [-559, -361, -171, -38], "900 K": [-634, -436, -243, -88]}, "seebeck_coefficient_by_axis_microvolt_per_K": {"a": {"300 K": [-512, -316, -136, -56], "600 K": [-625, -428, -239, -102], "900 K": [-699, -501, -307, -138]}, "c": {"300 K": [-539, -344, -175, -102], "600 K": [-698, -501, -314, -164], "900 K": [-781, -583, -388, -209]}}, "conductivity_over_relaxation_time_1e18_per_ohm_m_s": {"300 K": [0.02, 0.2, 1.8, 11], "600 K": [0.014, 0.14, 1.3, 9.8], "900 K": [0.011, 0.11, 1.0, 8.9]}, "conductivity_over_relaxation_time_by_axis_1e18_per_ohm_m_s": {"a": {"300 K": [0.018, 0.18, 1.5, 6.1], "600 K": [0.01, 0.1, 0.94, 5.4], "900 K": [0.0066, 0.065, 0.62, 4.4]}, "c": {"300 K": [0.024, 0.24, 2.3, 19], "600 K": [0.021, 0.21, 2.0, 19], "900 K": [0.019, 0.19, 1.9, 18]}}, "fermi_level_above_the_conduction_band_bottom_eV": {"300 K": [-0.09, -0.03, 0.05, 0.17], "600 K": [-0.26, -0.14, -0.01, 0.14], "900 K": [-0.46, -0.28, -0.1, 0.1]}, "conductivity_mass_in_electron_masses": {"300 K": [1.4, 1.4, 1.6, 2.7], "600 K": [2.0, 2.0, 2.2, 2.9], "900 K": [2.6, 2.6, 2.7, 3.2]}, "seebeck_mass_in_electron_masses": {"300 K": [1.3, 1.3, 1.4, 3.0], "600 K": [1.8, 1.9, 2.0, 2.8], "900 K": [2.4, 2.4, 2.4, 2.8]}, "highest_power_factor_over_relaxation_time_1e10_W_per_m_K2_s": {"300 K": 7.5, "600 K": 20, "900 K": 31}, "doping_at_that_power_factor_per_cm3": {"300 K": 1e+21, "600 K": 1e+21, "900 K": 1e+21}, "seebeck_coefficient_at_that_power_factor_microvolt_per_K": {"300 K": -84, "600 K": -141, "900 K": -186}, "with_a_coefficient_of_at_least_100_microvolt_per_K": {"highest_power_factor_over_relaxation_time_1e10_W_per_m_K2_s": {"300 K": 4.6}, "doping_at_that_power_factor_per_cm3": {"300 K": 3e+20}, "seebeck_coefficient_at_that_power_factor_microvolt_per_K": {"300 K": -101}}, "gap_of_these_bands_eV": 3.7}, "ground_state": {"method": "r²SCAN+rVV10", "program": "our DFT code", "energy_above_hull_meV_per_atom": 0, "magnetic_order_without_4f_moments": "none"}, "notes_on_the_results": {"notes": ["The bands have a gap of 3.70 eV, against a gap of 3.89 eV without spin–orbit coupling. The 4f electrons of Pr are held in the core. That leaves out their moments, which would scatter the carriers, and their levels, which may lie in the gap and trap them.", "Within 0.3 eV of their bottom, the conduction bands have minima at Γ (one valley) and at Γ (one valley, 0.18 eV higher).", "The highest power factor is sought among the dopings of 10¹⁷ to 10²¹ per cm³ that give the coefficient the carriers' own sign, and leave the Fermi level within 0.5 eV of the gap. At 300, 600 and 900 K it is still rising at one of those limits. At 300 K its coefficient is under 100 μV/K in size, so the carriers' own conduction of heat would leave a poor thermoelectric.", "The remaining notes are on the crystal's structure and ground state.", "Only estimates put some other structures of this formula higher, so one may still be lower. They rest partly on a stored DFT result in VASP's r²SCAN, shifted by a fit to the scale of our DFT code's r²SCAN+rVV10, and partly on a structure that a learned potential relaxed, and DFT didn't."]}, "run_times": {"this_property": ["VASP, r²SCAN single point, 2 runs (8 atoms): 39 s (36 k-points, light settings) and 1.7 min (112 k-points) on 4 vCPUs.", "VASP, r²SCAN single point with band energies (8 atoms, 45 k-points, bands at 55 k-points): 3.9 min on 4 vCPUs (AMD EPYC).", "VASP, r²SCAN+SOC single point with band energies, 2 runs (8 atoms, 45 k-points): 5.9 min (bands at 35 k-points) and 6.5 min (bands at 25 k-points) on 16 vCPUs (AMD EPYC).", "BoltzTraP2, band interpolation and Boltzmann transport (8 atoms, 14 bands, 40 irreducible k-points): 4 s on 4 vCPUs (AMD EPYC).", "BoltzTraP2, band interpolation and search for valleys (8 atoms, 14 bands, 40 irreducible k-points): 3 s on 4 vCPUs (AMD EPYC).", "Together these used 3.7 vCPU-hours."]}}